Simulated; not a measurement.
{"formula": "Sr3CeFe2O9", "space_group": "P-3m1", "property": "plasma frequency and Fermi velocity", "method": {"name": "r²SCAN+U (U = 1 eV on Ce and 2.5 eV on Fe)", "program": "The DFT code and BoltzTraP2 26.3.1", "known_error": "In our tests on 28 metals, its plasma frequencies missed the measured ones by 13% in the median and were mostly too high, most of all in the magnets Fe and FeSn, at 1.7 and 2.6 times the measured."}, "notes": ["BoltzTraP2 interpolated the bands from 336 irreducible k-points. The sums over the Fermi surface are at 300 K, without spin–orbit coupling. The plasma frequency is Drude's, unscreened. All electrons are taken to have one mean free path λ, which isn't calculated. Correlations that make electrons heavier are left out.", "These figures depend on the U, and this method can leave a real Mott insulator metallic.", "These are the figures of the magnetic order that is given, and can change much with that order.", "Where Ce's 4f states lie at the Fermi level, their correlation can make the real velocity and plasma frequency far lower.", "The remaining notes are on the crystal's structure and ground state.", "r²SCAN+U can choose the wrong magnetic order, or give one to a crystal that really has none."], "caution": "The crystal's structure or ground state is in some doubt; see the notes after the results.", "structure": {"cell": {"a": 5.638, "c": 7.142}, "sites": [["Sr", "1a", 0, 0, 0], ["Sr", "2d", "1/3", "2/3", 0.2927], ["Ce", "1b", 0, 0, 0.5], ["Fe", "2d", "1/3", "2/3", 0.8421], ["O", "3e", 0.5, 0, 0], ["O", "6i", 0.1742, 0.8258, 0.6899]], "relaxed_in": "r²SCAN+U (U = 1 eV on Ce and 2.5 eV on Fe)", "starting_structure": "a calculated one from the Alexandria database"}, "values": {"plasma_frequency_eV": 1.54, "rms_fermi_velocity_1e5_m_per_s": 4.22, "resistivity_times_mean_free_path_1e-16_ohm_m2": 92.1, "lowest_plasma_frequency_eV": 1.37, "highest_plasma_frequency_eV": 1.62, "resistivity_times_mean_free_path_along_best_axis_1e-16_ohm_m2": 84.2, "resistivity_times_mean_free_path_along_worst_axis_1e-16_ohm_m2": 113, "spin_polarisation_of_current_percent": 100}, "ground_state": {"method": "r²SCAN+U", "program": "dft", "energy_above_hull_meV_per_atom": 83, "magnetic_order": "ferromagnetic"}, "notes_on_the_results": {"notes": ["The plasma frequency is 1.62 eV in the ab plane and 1.37 along c, with a root mean square of 1.54.", "The resistivity times λ is 84.2 × 10⁻¹⁶ Ω m² in the ab plane and 113 along c, with a harmonic mean of 92.1.", "The mean plasma frequency is 1.54 eV for the majority spin and 0.00 eV for the minority spin, which add in squares. In these sums the two spins have 0.07 and 0.00 states per eV and atom. With one relaxation time, the current's spin polarisation is 100%, in favour of the majority spin.", "The remaining notes are on the crystal's structure and ground state.", "The Fe ions lie on a symmetry axis and, by a rough count from the net moment, may have their d level partly filled, and no run started from a Jahn–Teller distortion that alternates from ion to ion. So r²SCAN+U could have missed a gap that needs such a distortion, or an order of the orbitals or charges.", "The crystal comes out as a metal with its U, which suits insulators: a U favours moments, and an order of charges or orbitals that would open a gap can be missed."]}, "run_times": {"this_property": ["r²SCAN+U single point with band energies, 5 runs (15 atoms, 486 k-points, spin-polarised): from 42 s (bands at 336 k-points) to 91 s (bands at 320 k-points) on 16 vCPUs, summing to 5.6 min.", "BoltzTraP2, band interpolation and Boltzmann transport, 3 runs (15 atoms, 3 bands): from 2 s (55 irreducible k-points) to 3 s (336 irreducible k-points) on 4 vCPUs (AMD EPYC), summing to 7 s.", "Together these used 90 vCPU-minutes."]}}